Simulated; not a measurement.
{"formula": "SrCo2AsN", "space_group": "Cmcm", "property": "electric field gradients and quadrupole couplings", "method": {"name": "r²SCAN", "program": "dft", "known_error": "In our tests on 74 crystals, none a known magnet or with a U, 83 quadrupole couplings lay typically 10% from the measured ones, but small ones can be far off, and in four salts with nearly degenerate d orbitals Fe's Mössbauer splittings were mostly 1.6 to 3 times too large."}, "notes": ["The gradients are for atoms at rest. Vzz is the tensor's principal value of largest size. A coupling is the size of eQVzz/h, for the isotope's tabulated quadrupole moment Q (Stone, IAEA, INDC(NDS)-0833, 2021).", "The gradients are those of the magnetic state, whose order, uneven filling of the orbitals or slight distortion can give a site a gradient or an asymmetry that the structure's symmetry forbids. Where it makes a site's atoms differ, the largest is given. An NQR line leaves out the hyperfine field of that order, which would split it.", "The remaining notes are on the crystal's structure and ground state.", "r²SCAN can give a metal moments that are too large, or that the real one lacks, and can choose the wrong order.", "r²SCAN puts the magnetic metals Cr, Fe and Co too low in energy beside many of their compounds, so this crystal's energy above the hull may be too high."], "caution": "Some of these results are doubtful; see the notes after them.", "structure": {"cell": {"a": 3.875, "b": 11.039, "c": 6.92}, "sites": [["Sr", "4c", 0, 0.4526, 0.25], ["Co", "8f", 0, 0.1582, 0.0539], ["As", "4c", 0, 0.7298, 0.25], ["N", "4a", 0, 0, 0]], "relaxed_in": "r²SCAN", "starting_structure": "a calculated one from the Alexandria database"}, "values": {"sites": {"Sr": {"Vzz_1e21_V_per_m2": -5.26, "asymmetry": 0.63, "isotope": "87Sr", "quadrupole_coupling_size_MHz": 38.8, "highest_NQR_line_MHz": 6.26}, "Co": {"Vzz_1e21_V_per_m2": 4.11, "asymmetry": 0.08, "isotope": "59Co", "quadrupole_coupling_size_MHz": 41.7, "highest_NQR_line_MHz": 8.93}, "As": {"Vzz_1e21_V_per_m2": -1.7, "asymmetry": 0.37, "Vzz_axis": "along b", "isotope": "75As", "quadrupole_coupling_size_MHz": 12.8, "highest_NQR_line_MHz": 6.53}, "N": {"Vzz_1e21_V_per_m2": 1.25, "asymmetry": 0.92, "isotope": "14N", "quadrupole_coupling_size_MHz": 0.618, "highest_NQR_line_MHz": 0.605}}}, "ground_state": {"method": "r²SCAN", "program": "dft", "energy_above_hull_meV_per_atom": 36, "magnetic_order": "antiferromagnetic"}, "notes_on_the_results": {"notes": ["By Löwdin's projections, As's p orbital along the axis of Vzz holds 1.27 electrons, and the two across it 1.31 each on average. These counts move charge from anions to cations, so they compare only between sites with like neighbours, and to about 0.03 electron. In our tests an imbalance of under 0.2 electron followed the gradient poorly.", "At Sr, Co and N, a coarser mesh of k-points may change the gradient by up to a quarter, or by 0.04 × 10²¹ V/m² where it is small.", "Where the asymmetry is near 1, Vzz's sign and axis say little."]}, "run_times": {"this_property": ["r²SCAN single point with electric field gradients, 2 runs (20 atoms, spin-polarised): 2.0 min (324 k-points) and 2.7 min (640 k-points) on 16 vCPUs (AMD EPYC).", "r²SCAN single point (20 atoms, 400 k-points, spin-polarised): 1.8 min on 16 vCPUs (AMD EPYC).", "Together these used 1.7 vCPU-hours."]}}